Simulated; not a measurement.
{"formula": "TlCu3S3", "space_group": "Pm-3n", "property": "optical response and colour of a metal", "method": {"name": "r²SCAN", "program": "dft", "known_error": "In our tests on 21 metals, its reflectance near 633 nm missed the measured one by 4 percentage points in the median, but by 19 to 28 in copper, TiN and AuAl₂, and in an earlier test by 38 in VN."}, "notes": ["The spectrum is that of independent particles, without local fields or spin–orbit coupling. The free electrons' damping isn't calculated, but taken as 0.1 eV. The transitions between bands are smeared by 0.1 eV, and their lifetimes, which would smooth peaks and dips, are left out.", "A reflectance is a flat surface's at normal incidence, and the colour is that of its mirror reflection in daylight. They and ε are means over polarisations. The film is free-standing and has that mean ε, and the sunlight is AM1.5G. The sphere is far smaller than the wavelength, and a value for a range is a mean over photon energy. The dip is the lowest clear local minimum from 390 to 750 nm, and its place is only rough.", "r²SCAN puts the filled d bands of Cu too high, so any transitions from them begin too low, in a true metal by some tenths of an eV.", "The lowest plasmon is taken as the first energy at which ε₁ rises through zero with an ε₂ under 2, or under 5 if that zero is sharp. The strongest peak of energy loss can lie far higher. Over 8 eV ε₁ often grazes zero, so the plasmon can be many eV wide, and another zero could have counted. Its energy hasn't been tested against measurement."], "values": {"unscreened_plasma_energy_of_free_electrons_eV": 2.67, "lowest_plasmon_eV": 13.82, "interband_onset_eV": null, "reflectance_percent": {"450 nm": 24, "550 nm": 17, "633 nm": 9, "650 nm": 9}, "permittivity_at_633_nm": {"ε1": 2.7, "ε2": 1.5}, "dip_in_reflectance": {"wavelength_nm": 650, "reflectance_percent": 9}, "interband_ε2": {"0.5 eV": 31, "0.75 eV": 20, "1 eV": 12, "1.25 eV": 7.1, "1.5 eV": 3.5, "2 eV": 1.3, "3 eV": 3.4, "5 eV": 6.4}, "colour_CIELAB": {"L*": 47, "a*": -9, "b*": -15, "C*": 17}, "sunlight_absorbed_by_an_opaque_piece_percent": 64, "daylight_through_a_10_nm_film_percent": 80, "absorption_of_a_small_sphere_in_water_um2_per_um3": {"400 to 700 nm": 7.4, "700 to 1350 nm": 21}, "mean_interband_ε2_from_800_to_2500_nm": 13}, "structure": {"cell": {"a": 6.441}, "sites": [["Tl", "2a", 0, 0, 0], ["Cu", "6c", 0.25, 0, 0.5], ["S", "6d", 0.25, 0.5, 0]], "relaxed_in": "r²SCAN", "starting_structure": "a calculated one from the Alexandria database"}, "ground_state": {"method": "r²SCAN", "program": "dft", "energy_above_hull_meV_per_atom": 4, "magnetic_order": "none"}, "notes_on_the_results": {"notes": ["The mean ε₁ first rises through zero at 1.66 eV, but with an ε₂ of 2.6 that is too damped to count as a plasmon. With such a loss a zero counts only if its width is under a fifth of its energy, and this one's width is 0.45 eV. The lowest zero that is sharp, or has little loss, is the plasmon at 13.82 eV.", "Up to 8 eV, the mean ε₂ of the transitions between bands has local peaks of 11 at 4.3 eV and 7.6 at 6.6 eV. It is already over 1 at 0.3 eV, the lowest energy that is looked at, so no onset is given. A clear window, in which it stays under 1 just above the plasmon, is looked for only where the plasmon lies under 5 eV.", "Between 0.5 and 5 eV, a small sphere of it in water absorbs with its most prominent peak at 1.50 eV, where its cross-section for each volume is 38 μm² per μm³ and ε is −2.1 + 3.7i. By 5 eV that cross-section has risen further, to 52. The sphere's plasmon needs ε₁ near −3.5 and a small ε₂."]}, "run_times": {"this_property": ["r²SCAN single point with independent-particle optics (14 atoms, 256 k-points, 168 bands, k·p interpolation between the k-points): 1.9 min on 4 vCPUs (Intel Xeon)."]}}